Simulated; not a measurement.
{"formula": "SrVMoO6", "space_group": "P1", "property": "band gap and magnetic moments under pressure", "method": {"name": "r²SCAN+U (U = 1 eV on V and 2.7 eV on Mo), from cells of slightly less and more volume with the shape and atoms relaxed, at 0 K", "program": "dft", "known_error": "In our tests of r²SCAN on nine mostly stiff crystals without moments, the gap's dE/d ln V was on average 1.0 eV from the measured one and its dE/dP 7 meV per GPa, though a soft crystal's error per GPa can be many times that, and those tests say nothing of a magnet's slopes."}, "notes": ["The remaining notes are on the crystal's structure and ground state.", "r²SCAN+U can choose the wrong magnetic order, or give one to a crystal that really has none.", "A U can give moments to a compound with one d electron that really has none, as it does the metal SrVO₃, and VO₂, whose ions really pair."], "caution": "The crystal's structure or ground state is in some doubt; see the notes after the results.", "values": {"gap_slope_with_pressure_meV_per_GPa": -14.3, "gap_slope_with_log_volume_eV": 1.26, "least_direct_gap_slope_with_log_volume_eV": 1.47, "log_moment_slope_with_log_volume": 0.2, "hydrostatic_bulk_modulus_GPa": 88.2}, "structure": {"cell": {"a": 5.067, "b": 5.121, "c": 5.338, "alpha": 90.75, "beta": 91.43, "gamma": 118.07}, "sites": [["Sr", "1a", 0, 0, 0], ["V", "1a", 0.3291, 0.6701, 0.4457], ["Mo", "1a", 0.6563, 0.317, 0.5235], ["O", "1a", 0.0035, 0.3673, 0.678], ["O", "1a", 0.0034, 0.6081, 0.284], ["O", "1a", 0.3802, 0.0017, 0.6888], ["O", "1a", 0.4078, 0.3837, 0.2757], ["O", "1a", 0.6221, 0.6167, 0.6872], ["O", "1a", 0.6173, -0.0036, 0.2845]], "relaxed_in": "r²SCAN+U (U = 1 eV on V and 2.7 eV on Mo)", "starting_structure": "a calculated one from the Alexandria database"}, "ground_state": {"method": "r²SCAN+U", "program": "dft", "energy_above_hull_meV_per_atom": 94, "band_gap_eV": 1.18, "magnetic_order": "ferromagnetic", "kind_of_order_is_decided_in_this_method": false}, "notes_on_the_results": {"notes": ["With 2% less and more volume (steps of 0.02 in ln V), and the shape and atoms relaxed, in the same magnetic order, the pressure changes by +1.84 and −1.69 GPa, which is a bulk modulus of 88.2 GPa. Each 1% of volume changes a by 0.16%, b by 0.18% and c by 0.66%, and the angles too.", "The r²SCAN+U gap changes by −26 meV when squeezed and by +25 meV when stretched, so dE/d ln V is 1.26 eV and dE/dP is −14.3 meV per GPa.", "The least direct gap changes by −31 meV when squeezed and by +28 meV when stretched, so its dE/d ln V is 1.47 eV and its dE/dP is −16.7 meV per GPa.", "The integral of the spin density's size, which is 0.14 μB per atom, changes by −0.40% when squeezed and by +0.40% when stretched, so d ln m/d ln V is 0.20. The net moment doesn't change.", "The remaining notes are on the crystal's structure and ground state.", "The magnetic order is undecided, since the lowest states are too close to rank with confidence."]}, "run_times": {"this_property": ["r²SCAN+U relaxation in a fixed cell, 9 runs (9 atoms, 336 k-points, spin-polarised): from 30 s (1 step) to 2.2 min (6 steps) on 16 vCPUs (AMD EPYC), summing to 13 min.", "r²SCAN+U single point with band energies, 3 runs (9 atoms, 336 k-points, spin-polarised): from 26 s (bands at 136 k-points) to 28 s (bands at 135 k-points) on 16 vCPUs (AMD EPYC), summing to 81 s.", "Together these used 3.7 vCPU-hours."]}}